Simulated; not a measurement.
{"formula": "FeNi2PtN", "space_group": "P4/mmm", "property": "orbital make-up of the electronic states", "method": {"name": "r²SCAN, with Löwdin's projections of the states", "program": "our DFT code", "known_error": "In our tests on 61 crystals, our DFT code and VASP agreed within 0.05 eV on a centre and 1 point on a share nine times in ten, but another choice of orbitals often changes a share by 10 to 60% of itself, and typically moves a centre by 0.1 eV, or by 0.3 for an early metal's d and 0.7 for a metal's p."}, "notes": ["Our DFT code projects the states on free atoms' orbitals, made orthogonal by Löwdin's method, and our own script averages over energy, so counts and shares are approximate.", "A shell's centre is the mean energy of the middle 80% of its filled states, over all its element's atoms, and its marks are the means around their 10% and 90% points. Its count includes its share of the bonds, so a formally empty shell has one too.", "What a shell has below the lowest energy that is counted, as in the 2s bands of N, O and F, is left out, so its count can be short.", "Energies are from the Fermi level, and states are counted down to −12 eV. A shell may have gaps between its marks, so its centre is a mean and needn't be a level. Weight in a distant band can pull a mark far out, and the centre too.", "Densities of states are of both spins, and are converged to about 5%, except beside narrow peaks and in dips. Those at the Fermi level are averaged over about 0.1 eV, so beside a steep edge they take in its tail.", "The rest of the states lies in shells that aren't named, such as most elements' outer s, or in no orbital, as between the atoms. Most metals' empty p shells aren't projected on, so their neighbours' counts and shares take in part of that weight.", "These states are calculated without spin–orbit coupling, which would split Pt 5d.", "The remaining notes are on the crystal's structure and ground state.", "r²SCAN can give a metal moments that are too large, or that the real one lacks, and can choose the wrong order."], "values": {"filled_shells": {"Fe 3d": {"electrons_per_atom": 6.4, "centre_eV": -3.78, "lower_mark_eV": -6.4, "upper_mark_eV": -1.2}, "Ni 3d": {"electrons_per_atom": 8.7, "centre_eV": -2.08, "lower_mark_eV": -4.8, "upper_mark_eV": -0.7}, "Pt 5d": {"electrons_per_atom": 9.1, "centre_eV": -3.28, "lower_mark_eV": -5.1, "upper_mark_eV": -1.1}, "N 2p": {"electrons_per_atom": 4.4, "centre_eV": -6.45, "lower_mark_eV": -8.2, "upper_mark_eV": -2.0}}, "states_at_the_fermi_level_per_eV_per_atom": 0.51, "mean_states_per_eV_per_atom_in_ranges_from_the_fermi_level": {"−1.5 to 0 eV": 1.25, "−0.3 to 0 eV": 0.54, "0 to 0.3 eV": 0.48, "0 to 1.5 eV": 0.6}, "shares_at_the_fermi_level_percent": {"Ni 3d": 54, "Fe 3d": 19, "Pt 5d": 13, "N 2p": 8, "the rest": 6}, "states_at_the_fermi_level_per_eV_per_atom_of_its_element": {"Fe 3d": 0.48, "Ni 3d": 0.69, "Pt 5d": 0.33, "N 2p": 0.19}}, "structure": {"cell": {"a": 3.787, "c": 3.842}, "sites": [["Fe", "1a", 0, 0, 0], ["Ni", "2e", 0, 0.5, 0.5], ["Pt", "1c", 0.5, 0.5, 0], ["N", "1b", 0, 0, 0.5]], "relaxed_in": "r²SCAN", "starting_structure": "a calculated one from the Alexandria database"}, "ground_state": {"method": "r²SCAN", "program": "our DFT code", "energy_above_hull_meV_per_atom": 30, "magnetic_order": "ferromagnetic"}, "notes_on_the_results": {"notes": ["Within 1.5 eV of the Fermi level the density of states, per eV and atom and averaged over about 0.1 eV, is highest (1.83) at −1.05 eV. It stays above half of that from −2.18 to −0.43 eV, which reaches beyond those 1.5 eV. Within 1.5 eV of the Fermi level it is lowest (0.48) at +0.15 eV."]}, "run_times": {"this_property": ["Our DFT code, r²SCAN single point with density of states (5 atoms, 9×9×9 k-mesh, 17×17×17 k-mesh for the density of states, spin-polarised): 19 s on 16 vCPUs (AMD EPYC)."]}}